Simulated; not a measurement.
{"formula": "ZrCu6Ga6", "space_group": "Immm", "property": "Bader charges", "method": {"name": "r²SCAN, with Bader's analysis of the density", "program": "our DFT code", "known_error": "In our tests on over 100 crystals, our DFT code's and VASP's mean charges of an element differed by 0.01 e in the median, and by about 0.3 e at most, in perchlorates, where our DFT code's match a calculation with all the electrons."}, "notes": ["Sites are numbered by element in the order of the structure's list, and are given only where an element's atoms differ by 0.05 e or more.", "A Bader charge is not an oxidation state: in a salt it's usually smaller, and in an alloy it also counts how the atoms share the space.", "Our own script averages the atoms' charges, and gives any maximum of the density on a bond between two like atoms of a non-metal or metalloid to those atoms.", "Electrons between the atoms, as in an electride, count as an atom's unless the density has a maximum there."], "structure": {"cell": {"a": 5.124, "b": 8.285, "c": 8.51}, "sites": [["Zr", "2a", 0, 0, 0], ["Cu", "4h", 0, 0.2577, 0.5], ["Cu", "8k", 0.25, 0.25, 0.25], ["Ga", "4g", 0, 0.3457, 0], ["Ga", "4i", 0, 0, 0.3419], ["Ga", "4j", 0.5, 0, 0.173]], "relaxed_in": "r²SCAN", "starting_structure": "a calculated one from the Alexandria database"}, "values": {"mean_charges_e": {"Zr": 1.45, "Cu": -0.24, "Ga": -0.01}, "charges_of_unlike_sites_e": {"Ga1": -0.04, "Ga2": 0.09, "Ga3": -0.06}, "mean_basin_volumes_Å3": {"Zr": 15.1, "Cu": 12.6, "Ga": 15.0}}, "ground_state": {"method": "r²SCAN", "program": "our DFT code", "energy_above_hull_meV_per_atom": 0, "magnetic_order": "none"}, "run_times": {"this_property": ["Our DFT code, r²SCAN single point with Bader charges (13 atoms, 500 k-points): 21 s on 16 vCPUs (AMD EPYC)."]}}